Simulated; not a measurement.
{"formula": "Ba2Hf7O16", "space_group": "R-3", "property": "lattice thermal conductivity", "of": {"temperature_K": 600}, "method": {"name": "the phonons' Boltzmann equation with three-phonon, four-phonon and isotope scattering, and wave-like tunnelling between branches, on forces from r²SCAN", "program": "The DFT code, phono3py 4.13 and FourPhonon 1.3, with our own scripts for the force constants", "known_error": "In our test of r²SCAN near 300 K on 7 crystals with such strongly damped phonons, it was typically a factor of 1.4 from the measured value, and mostly too low."}, "notes": ["The crystal is taken as perfectly ordered, and any mixing of its elements on one kind of site, as in a solid solution, would usually lower the conductivity, and greatly if their masses differ widely.", "The conductivity is a mean over directions, for the perfect lattice as it is at 0 K, whether or not that survives to this temperature.", "The force constants were fitted to the forces in 56 randomly displaced supercells, with Born charges found by perturbation theory with r²SCAN.", "The strongest bonds set the cubic forces' share, which says little of a loosely held atom.", "The carriers' medians are weighted by the heat that each mode carries, and that of the free path needn't be the product of the other two. These medians follow whichever modes still carry the heat, so more scattering can raise them.", "Branches are counted from the lowest at each wavevector.", "The phonons' mesh has 225 wavevectors, and a listed mode's share of the heat is that of all its equivalent wavevectors together. The modes nearest Γ also stand for the longer waves that the mesh misses, so their shares, and those of the lowest frequencies, depend on the mesh.", "Tunnelling between branches is in the conductivity, and is left out of the shares of the heat and of the medians.", "An element's sites are numbered in the order in which the structure lists them.", "Wavevectors q are in the reciprocal axes of the conventional cell.", "The values leave out spin–orbit coupling.", "The remaining notes are on the crystal's structure and ground state.", "The gap in r²SCAN is typically 20 to 30% too narrow, by our tests."], "caution": "Some of these results are doubtful; see the notes after them.", "values": {"conductivity_W_per_m_K": 2.6, "conductivity_by_axis_W_per_m_K": {"a": 2.3, "b": 2.3, "c": 3.2}, "isotopically_pure_conductivity_W_per_m_K": 2.6, "conductivity_in_100_nm_grains_W_per_m_K": 2.2, "conductivity_by_axis_within_one_100_nm_grain_W_per_m_K": {"a": 2.1, "b": 2.1, "c": 2.5}, "frequency_below_which_heat_is_carried_in_100_nm_grains_cm-1": {"50%": 68, "90%": 235}, "percent_of_heat_by_the_lowest_three_branches_in_100_nm_grains": 62, "lattice_thermal_diffusivity_mm2_per_s": 0.87, "isochoric_heat_capacity_MJ_per_m3_K": 2.99, "heat_carriers": {"median_free_path_nm": 12, "median_speed_km_per_s": 2.9, "median_lifetime_ps": 3.7, "percent_of_heat_capacity_that_carries_half_the_heat": 0.65}, "frequency_below_which_heat_is_carried_cm-1": {"50%": 63, "90%": 172}, "percent_of_heat_by_frequency_cm-1": {"0 to 50": 42, "50 to 100": 33, "100 to 150": 12, "150 to 200": 5, "200 to 250": 1, "250 to 300": 1, "300 to 350": 2, "over 350": 5}, "percent_of_heat_by_branch": {"1": 15, "2": 32, "3": 22, "4": 3, "5": 2, "6": 1, "7 to 75": 25}, "modes_that_carry_the_most_heat": [{"branch": 3, "at": "q = (0, 0, 1/3)", "equivalent_wavevectors": 2, "frequency_cm-1": 26, "speed_km_per_s": 6.3, "lifetime_ps": 63, "percent_of_heat": 9.2}, {"branch": 2, "at": "q = (1/5, 0, 0)", "equivalent_wavevectors": 6, "frequency_cm-1": 39, "speed_km_per_s": 3.1, "lifetime_ps": 16, "percent_of_heat": 6.7}, {"branch": 2, "at": "q = (0, 1/5, 1/3)", "equivalent_wavevectors": 6, "frequency_cm-1": 41, "speed_km_per_s": 3.0, "lifetime_ps": 11, "percent_of_heat": 4.0}, {"branch": 2, "at": "q = (1/5, 0, 1/3)", "equivalent_wavevectors": 6, "frequency_cm-1": 40, "speed_km_per_s": 3.0, "lifetime_ps": 9.2, "percent_of_heat": 3.1}, {"branch": 2, "at": "q = (0, 0, 1/3)", "equivalent_wavevectors": 2, "frequency_cm-1": 14, "speed_km_per_s": 3.3, "lifetime_ps": 74, "percent_of_heat": 3.0}, {"branch": 1, "at": "q = (0, 0, 1/3)", "equivalent_wavevectors": 2, "frequency_cm-1": 14, "speed_km_per_s": 3.3, "lifetime_ps": 74, "percent_of_heat": 3.0}, {"branch": 3, "at": "q = (1/5, 0, 0)", "equivalent_wavevectors": 6, "frequency_cm-1": 66, "speed_km_per_s": 4.9, "lifetime_ps": 2.7, "percent_of_heat": 2.8}, {"branch": 3, "at": "q = (0, 0, 2/3)", "equivalent_wavevectors": 2, "frequency_cm-1": 52, "speed_km_per_s": 6.1, "lifetime_ps": 14, "percent_of_heat": 2.6}], "heat_capacity_weighted_anharmonic_linewidth_percent_of_frequency": 5.8, "cubic_forces_at_classical_thermal_displacements_percent_of_harmonic": 19, "four_phonon_percent_of_heat_carrying_phonons_scattering": 15, "tunnelling_percent_of_conductivity": 33}, "structure": {"cell": {"a": 6.437, "c": 27.028}, "sites": [["Ba", "6c", 0, 0, 0.3339], ["Hf", "3a", 0, 0, 0], ["Hf", "18f", 0.0028, 0.3672, 0.8835], ["O", "6c", 0, 0, 0.2337], ["O", "6c", 0, 0, 0.4328], ["O", "18f", 0.0053, 0.2677, 0.9549], ["O", "18f", 0.0126, 0.285, 0.1373]], "relaxed_in": "r²SCAN", "starting_structure": "a calculated one from the Materials Project"}, "ground_state": {"method": "r²SCAN", "program": "dft", "energy_above_hull_meV_per_atom": 46, "magnetic_order": "none"}, "notes_on_the_results": {"notes": ["The conductivity would be 12% higher without four-phonon scattering, and unchanged in the relaxation-time approximation.", "Our own correction for the longest sound waves, which phono3py's mesh samples poorly, has taken 2% off the conductivity.", "The grains' walls are taken to scatter every phonon. The conductivity in grains includes 0.85 W/(m K) of tunnelling, which was calculated again with the walls' scattering added to the modes' widths. The values by axis within one grain include tunnelling.", "Tunnelling isn't calculated again for the mean values without four-phonon scattering and with one isotope of each element, but is held at 0.85 W/(m K).", "By the fitted force constants, the lowest optical mode at Γ is 88 cm⁻¹, moving the atoms mostly perpendicular to c, with 55% of its kinetic energy on Ba and 39% on Hf (26% on Hf2 and 13% on Hf1); and the lowest mode of the waves that double the cell, at q = (0, 0, 3/2), is 54 cm⁻¹, moving the atoms mostly perpendicular to c, with 87% of its kinetic energy on Hf (87% on Hf2) and 13% on O. A mode can be low because its atoms are heavy, so these shares needn't show which atom is held most loosely.", "At 600 K its phonons are strongly damped. Heat then also shifts their frequencies, which is left out, and can change the value by a third or more.", "A separate calculation of its harmonic spectrum, by frozen waves, found no imaginary mode at its own wavevectors."]}, "run_times": {"this_property": ["Drawing of randomly displaced supercells: 3 s on 4 vCPUs (AMD EPYC).", "r²SCAN single point, 57 runs: from 24 s (75 atoms, 4 k-points) to 3.5 min (125 atoms, 6 k-points) on 4 vCPUs, summing to 68 min.", "r²SCAN single point, 3 runs: from 10 s (75 atoms, 4 k-points) to 35 s (125 atoms, 4 k-points) on 16 vCPUs (AMD EPYC), summing to 70 s.", "r²SCAN DFPT permittivity and Born charges with their ground state (25 atoms, 32 k-points, further k-points of its own for the field's response): 28 s on 4 vCPUs (AMD EPYC 9R45).", "phono3py and FourPhonon, phonon Boltzmann transport with three-phonon scattering and randomly sampled four-phonon processes, after a fit of force constants to given forces (25 atoms, 225 three-phonon q-points): 6.3 min on 16 vCPUs (AMD EPYC).", "Together these used 6.5 vCPU-hours."]}}